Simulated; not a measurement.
{"formula": "SO3", "space_group": "Ama2", "property": "refractive index and optical absorption", "method": {"name": "r²SCAN+rVV10 by independent particles, moved to HSE06's gap, without excitons, local fields, phonons or spin–orbit coupling", "program": "dft", "known_error": "In our tests on 54 crystals with direct gaps over 1.2 eV, it missed the refractive index measured below the gap by 3% on average, while Abbe numbers were about a quarter too high, and absorption near the edge was often only half the measured."}, "notes": ["Local fields would lower the index and the absorption most for light polarised perpendicular to its chains.", "The onsets share the error of HSE06's gap. In our tests on 19 crystals other than halides to which it gave over 6 eV, HSE06 missed the measured gap, mostly an edge of absorption, by 0.65 eV on average, and was usually too narrow.", "The remaining notes are on the crystal's structure and ground state.", "The gap in r²SCAN+rVV10 is typically 20 to 30% too narrow, by our tests."], "values": {"refractive_index_at_long_wavelengths": 1.65, "electronic_permittivity": 2.73, "refractive_index_at_589_nm": 1.67, "refractive_index_at_589_nm_by_polarisation": {"along a": 1.63, "along b": 1.69, "along c": 1.68}, "birefringence_at_long_wavelengths": 0.053, "birefringence_at_589_nm": 0.055, "abbe_number": 66, "onset_of_direct_absorption_at_1_per_μm_eV": 6.81, "onset_above_band_gap_eV": 0.18, "onset_of_direct_absorption_at_10_per_μm_eV": 8.31, "direct_absorption_at_589_nm_per_μm": 0, "efficiency_of_an_ideal_solar_cell_0.5_μm_thick_by_direct_absorption_percent": 0.0}, "structure": {"cell": {"a": 4.78, "b": 8.93, "c": 4.71}, "sites": [["S", "4b", 0.25, 0.0951, 0], ["O", "4a", 0, 0, 0.1497], ["O", "4b", 0.25, 0.075, 0.7039], ["O", "4b", 0.25, 0.235, 0.1385]], "relaxed_in": "r²SCAN+rVV10", "starting_structure": "a calculated one from the Open Quantum Materials Database"}, "ground_state": {"method": "r²SCAN+rVV10", "program": "dft", "energy_above_hull_meV_per_atom": 34, "magnetic_order": "none"}, "notes_on_the_results": {"notes": ["Every transition is moved up by 1.34 eV, which makes the least direct gap 6.66 eV, as in HSE06. The band gap in HSE06 is 6.62 eV, and without phonons nothing is absorbed between the two.", "The transition across r²SCAN+rVV10's least direct gap, at Γ, is forbidden or nearly so: its Kane energy 2|p|²/m is under 0.01 eV. The first transition at that point whose mean Kane energy is 1 eV or more lies 1.38 eV higher.", "Some polarisation reaches 1 per μm at 6.74 eV, and each has done so by 7.09 eV. But they don't all reach it at once until 7.51 eV. By axis, it is first reached at 6.74 eV along a, 6.94 eV along b and 7.09 eV along c.", "Up to 14 eV, the mean ε₂, smoothed by 0.1 eV, has peaks of 2.1 at 9.0 eV, 4.2 at 10.2 eV, 3.7 at 11.6 eV and 2.7 at 12.7 eV.", "The remaining notes are on the crystal's structure and ground state.", "The crystal lies 34 meV per atom above another structure of this formula, a measured one (COD 9010982) in space group P2_1/c."]}, "run_times": {"this_property": ["HSE06 single point with band energies (8 atoms, 64 k-points, bands at 3 k-points): 10 s on 16 vCPUs (AMD EPYC).", "r²SCAN+rVV10 single point with independent-particle optics (8 atoms, 180 k-points, 90-point k-mesh for the optics, 48 bands, k·p interpolation between the k-points): 24 s on 4 vCPUs (AMD EPYC).", "r²SCAN+rVV10 single point with independent-particle optics (8 atoms, 180 k-points, 1 k-point for the optics, 16 empty bands): 15 s on 4 vCPUs (AMD EPYC).", "Together these used 5.3 vCPU-minutes."]}}